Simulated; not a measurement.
{"formula": "C24H36F3NO2", "space_group": "P1", "property": "electric field gradients and quadrupole couplings", "method": {"name": "r²SCAN+rVV10", "program": "dft", "known_error": "In our tests on 74 crystals, 83 quadrupole couplings of various elements lay typically 10% from the measured ones, and within 25% four times in five, though small ones can be far off."}, "notes": ["The gradients are for atoms at rest. Vzz is the tensor's principal value of largest size. A coupling is the size of eQVzz/h, for the isotope's tabulated quadrupole moment Q (Stone, IAEA, INDC(NDS)-0833, 2021). A site's number counts its element's sites in the structure's order.", "Our tests had no ²H, and no ¹⁴N in a molecule. Where water or a CH₃, NH₃ or NH₄ group turns, a measured coupling is an average, and can be far smaller.", "The remaining notes are on the crystal's structure and ground state.", "In a crystal of molecules, the gap in r²SCAN+rVV10 was typically 35 to 45% narrower than by G₀W₀ in our tests."], "caution": "Some of these results are doubtful; see the notes after them.", "values": {"sites": {"C1": {"Vzz_1e21_V_per_m2": 2.76, "asymmetry": 0.09}, "C2": {"Vzz_1e21_V_per_m2": 2.47, "asymmetry": 0.3}, "C3": {"Vzz_1e21_V_per_m2": 3.04, "asymmetry": 0.31}, "C4": {"Vzz_1e21_V_per_m2": 2.29, "asymmetry": 0.11}, "C5": {"Vzz_1e21_V_per_m2": 0.52, "asymmetry": 0.96}, "C6": {"Vzz_1e21_V_per_m2": 0.54, "asymmetry": 0.21}, "C7": {"Vzz_1e21_V_per_m2": 2.32, "asymmetry": 0.59}, "C8": {"Vzz_1e21_V_per_m2": -0.23, "asymmetry": 0.51}, "C9": {"Vzz_1e21_V_per_m2": -0.57, "asymmetry": 0.48}, "C10": {"Vzz_1e21_V_per_m2": -0.51, "asymmetry": 0.86}, "C11": {"Vzz_1e21_V_per_m2": 0.71, "asymmetry": 0.82}, "C12": {"Vzz_1e21_V_per_m2": 3.95, "asymmetry": 0.09}, "C13": {"Vzz_1e21_V_per_m2": 3.03, "asymmetry": 0.76}, "C14": {"Vzz_1e21_V_per_m2": 0.3, "asymmetry": 0.76}, "C15": {"Vzz_1e21_V_per_m2": 0.39, "asymmetry": 0.42}, "C16": {"Vzz_1e21_V_per_m2": 1.2, "asymmetry": 0.59}, "C17": {"Vzz_1e21_V_per_m2": 0.39, "asymmetry": 0.42}, "C18": {"Vzz_1e21_V_per_m2": 0.42, "asymmetry": 0.84}, "C19": {"Vzz_1e21_V_per_m2": 2.92, "asymmetry": 0.66}, "C20": {"Vzz_1e21_V_per_m2": -4.53, "asymmetry": 0.02}, "C21": {"Vzz_1e21_V_per_m2": 2.7, "asymmetry": 0.21}, "C22": {"Vzz_1e21_V_per_m2": 3.22, "asymmetry": 0.03}, "C23": {"Vzz_1e21_V_per_m2": 2.98, "asymmetry": 0.17}, "C24": {"Vzz_1e21_V_per_m2": 0.63, "asymmetry": 0.26}, "H1": {"Vzz_1e21_V_per_m2": 2.79, "asymmetry": 0.02, "isotope": "2H", "quadrupole_coupling_size_MHz": 0.193, "highest_NQR_line_MHz": 0.145}, "H2": {"Vzz_1e21_V_per_m2": 2.87, "asymmetry": 0.04, "isotope": "2H", "quadrupole_coupling_size_MHz": 0.198, "highest_NQR_line_MHz": 0.15}, "H3": {"Vzz_1e21_V_per_m2": 2.87, "asymmetry": 0.08, "isotope": "2H", "quadrupole_coupling_size_MHz": 0.198, "highest_NQR_line_MHz": 0.152}, "H4": {"Vzz_1e21_V_per_m2": 2.84, "asymmetry": 0.03, "isotope": "2H", "quadrupole_coupling_size_MHz": 0.196, "highest_NQR_line_MHz": 0.149}, "H5": {"Vzz_1e21_V_per_m2": 2.67, "asymmetry": 0.07, "isotope": "2H", "quadrupole_coupling_size_MHz": 0.185, "highest_NQR_line_MHz": 0.142}, "H6": {"Vzz_1e21_V_per_m2": 2.8, "asymmetry": 0.02, "isotope": "2H", "quadrupole_coupling_size_MHz": 0.193, "highest_NQR_line_MHz": 0.146}, "H7": {"Vzz_1e21_V_per_m2": 2.69, "asymmetry": 0.03, "isotope": "2H", "quadrupole_coupling_size_MHz": 0.186, "highest_NQR_line_MHz": 0.141}, "H8": {"Vzz_1e21_V_per_m2": 2.64, "asymmetry": 0.02, "isotope": "2H", "quadrupole_coupling_size_MHz": 0.182, "highest_NQR_line_MHz": 0.138}, "H9": {"Vzz_1e21_V_per_m2": 2.74, "asymmetry": 0.02, "isotope": "2H", "quadrupole_coupling_size_MHz": 0.189, "highest_NQR_line_MHz": 0.143}, "H10": {"Vzz_1e21_V_per_m2": 2.7, "asymmetry": 0.02, "isotope": "2H", "quadrupole_coupling_size_MHz": 0.187, "highest_NQR_line_MHz": 0.141}, "H11": {"Vzz_1e21_V_per_m2": 2.71, "asymmetry": 0.02, "isotope": "2H", "quadrupole_coupling_size_MHz": 0.187, "highest_NQR_line_MHz": 0.141}, "H12": {"Vzz_1e21_V_per_m2": 2.76, "asymmetry": 0.03, "isotope": "2H", "quadrupole_coupling_size_MHz": 0.19, "highest_NQR_line_MHz": 0.144}, "H13": {"Vzz_1e21_V_per_m2": 2.82, "asymmetry": 0.02, "isotope": "2H", "quadrupole_coupling_size_MHz": 0.195, "highest_NQR_line_MHz": 0.147}, "H14": {"Vzz_1e21_V_per_m2": 2.63, "asymmetry": 0.09, "isotope": "2H", "quadrupole_coupling_size_MHz": 0.182, "highest_NQR_line_MHz": 0.141}, "H15": {"Vzz_1e21_V_per_m2": 2.73, "asymmetry": 0.03, "isotope": "2H", "quadrupole_coupling_size_MHz": 0.188, "highest_NQR_line_MHz": 0.143}, "H16": {"Vzz_1e21_V_per_m2": 2.72, "asymmetry": 0.05, "isotope": "2H", "quadrupole_coupling_size_MHz": 0.188, "highest_NQR_line_MHz": 0.143}, "H17": {"Vzz_1e21_V_per_m2": 2.82, "asymmetry": 0.02, "isotope": "2H", "quadrupole_coupling_size_MHz": 0.195, "highest_NQR_line_MHz": 0.147}, "H18": {"Vzz_1e21_V_per_m2": 2.58, "asymmetry": 0.01, "isotope": "2H", "quadrupole_coupling_size_MHz": 0.178, "highest_NQR_line_MHz": 0.134}, "H19": {"Vzz_1e21_V_per_m2": 2.79, "asymmetry": 0.03, "isotope": "2H", "quadrupole_coupling_size_MHz": 0.193, "highest_NQR_line_MHz": 0.146}, "H20": {"Vzz_1e21_V_per_m2": 2.77, "asymmetry": 0.03, "isotope": "2H", "quadrupole_coupling_size_MHz": 0.191, "highest_NQR_line_MHz": 0.145}, "H21": {"Vzz_1e21_V_per_m2": 2.52, "asymmetry": 0.06, "isotope": "2H", "quadrupole_coupling_size_MHz": 0.174, "highest_NQR_line_MHz": 0.133}, "H22": {"Vzz_1e21_V_per_m2": 2.71, "asymmetry": 0.02, "isotope": "2H", "quadrupole_coupling_size_MHz": 0.187, "highest_NQR_line_MHz": 0.141}, "H23": {"Vzz_1e21_V_per_m2": 2.68, "asymmetry": 0.0, "isotope": "2H", "quadrupole_coupling_size_MHz": 0.185, "highest_NQR_line_MHz": 0.139}, "H24": {"Vzz_1e21_V_per_m2": 2.81, "asymmetry": 0.02, "isotope": "2H", "quadrupole_coupling_size_MHz": 0.194, "highest_NQR_line_MHz": 0.147}, "H25": {"Vzz_1e21_V_per_m2": 2.73, "asymmetry": 0.03, "isotope": "2H", "quadrupole_coupling_size_MHz": 0.189, "highest_NQR_line_MHz": 0.143}, "H26": {"Vzz_1e21_V_per_m2": 2.8, "asymmetry": 0.02, "isotope": "2H", "quadrupole_coupling_size_MHz": 0.194, "highest_NQR_line_MHz": 0.147}, "H27": {"Vzz_1e21_V_per_m2": 2.74, "asymmetry": 0.04, "isotope": "2H", "quadrupole_coupling_size_MHz": 0.189, "highest_NQR_line_MHz": 0.144}, "H28": {"Vzz_1e21_V_per_m2": 4.06, "asymmetry": 0.13, "isotope": "2H", "quadrupole_coupling_size_MHz": 0.281, "highest_NQR_line_MHz": 0.22}, "H29": {"Vzz_1e21_V_per_m2": 2.77, "asymmetry": 0.02, "isotope": "2H", "quadrupole_coupling_size_MHz": 0.192, "highest_NQR_line_MHz": 0.145}, "H30": {"Vzz_1e21_V_per_m2": 2.8, "asymmetry": 0.03, "isotope": "2H", "quadrupole_coupling_size_MHz": 0.194, "highest_NQR_line_MHz": 0.146}, "H31": {"Vzz_1e21_V_per_m2": 2.93, "asymmetry": 0.07, "isotope": "2H", "quadrupole_coupling_size_MHz": 0.202, "highest_NQR_line_MHz": 0.155}, "H32": {"Vzz_1e21_V_per_m2": 2.88, "asymmetry": 0.06, "isotope": "2H", "quadrupole_coupling_size_MHz": 0.199, "highest_NQR_line_MHz": 0.152}, "H33": {"Vzz_1e21_V_per_m2": 2.89, "asymmetry": 0.06, "isotope": "2H", "quadrupole_coupling_size_MHz": 0.2, "highest_NQR_line_MHz": 0.153}, "H34": {"Vzz_1e21_V_per_m2": 2.84, "asymmetry": 0.03, "isotope": "2H", "quadrupole_coupling_size_MHz": 0.197, "highest_NQR_line_MHz": 0.149}, "H35": {"Vzz_1e21_V_per_m2": 2.79, "asymmetry": 0.03, "isotope": "2H", "quadrupole_coupling_size_MHz": 0.193, "highest_NQR_line_MHz": 0.146}, "H36": {"Vzz_1e21_V_per_m2": 2.83, "asymmetry": 0.04, "isotope": "2H", "quadrupole_coupling_size_MHz": 0.195, "highest_NQR_line_MHz": 0.148}, "O1": {"Vzz_1e21_V_per_m2": -18.0, "asymmetry": 0.85, "isotope": "17O", "quadrupole_coupling_size_MHz": 11.1, "highest_NQR_line_MHz": 3.02}, "O2": {"Vzz_1e21_V_per_m2": -17.5, "asymmetry": 0.88, "isotope": "17O", "quadrupole_coupling_size_MHz": 10.9, "highest_NQR_line_MHz": 2.93}, "N": {"Vzz_1e21_V_per_m2": -11.8, "asymmetry": 0.05, "Vzz_axis": "at 72° to its shortest bond (to C)", "isotope": "14N", "quadrupole_coupling_size_MHz": 5.85, "highest_NQR_line_MHz": 4.46}, "F1": {"Vzz_1e21_V_per_m2": 26.9, "asymmetry": 0.03}, "F2": {"Vzz_1e21_V_per_m2": 27.4, "asymmetry": 0.03}, "F3": {"Vzz_1e21_V_per_m2": 27.1, "asymmetry": 0.03}}}, "structure": {"cell": {"a": 8.023, "b": 8.79, "c": 9.253, "alpha": 69.87, "beta": 73.8, "gamma": 62.84}, "sites": [["C", "1a", 0, 0, 0], ["C", "1a", 0.0026, 0.1772, 0.1464], ["C", "1a", 0.0646, 0.1174, 0.0113], ["C", "1a", 0.1632, 0.2491, 0.6126], ["C", "1a", 0.1774, 0.5338, 0.4], ["C", "1a", 0.1917, 0.1601, 0.4862], ["C", "1a", 0.2067, 0.1768, 0.8883], ["C", "1a", 0.2422, 0.395, 0.5504], ["C", "1a", 0.2495, 0.6786, 0.3637], ["C", "1a", 0.3532, 0.5504, 0.9191], ["C", "1a", 0.4451, 0.6782, 0.8154], ["C", "1a", 0.4588, 0.3153, 0.5242], ["C", "1a", 0.4642, 0.0459, 0.6979], ["C", "1a", 0.4649, 0.6048, 0.3492], ["C", "1a", 0.4934, 0.3737, 1.0008], ["C", "1a", 0.5004, 0.7562, 0.9096], ["C", "1a", 0.5348, 0.4543, 0.4911], ["C", "1a", 0.5341, 0.7474, 0.3269], ["C", "1a", 0.5875, 0.8904, 0.8172], ["C", "1a", 0.7869, 0.7983, 0.7311], ["C", "1a", 0.8149, 0.004, 0.2547], ["C", "1a", 0.8757, 0.9438, 0.121], ["C", "1a", 0.8799, 0.1202, 0.2678], ["C", "1a", 0.9506, 0.3265, 0.6682], ["H", "1a", 0.0232, 0.5926, 0.4091], ["H", "1a", 0.049, 0.952, 0.896], ["H", "1a", 0.0536, 0.268, 0.1562], ["H", "1a", 0.0917, 0.251, 0.4045], ["H", "1a", 0.1528, 0.3211, 0.8614], ["H", "1a", 0.1618, 0.0416, 0.5382], ["H", "1a", 0.1859, 0.7478, 0.457], ["H", "1a", 0.1962, 0.4658, 0.6413], ["H", "1a", 0.2028, 0.7779, 0.2568], ["H", "1a", 0.2326, 0.4705, 0.3032], ["H", "1a", 0.2399, 0.6139, 1.0046], ["H", "1a", 0.2842, 0.5269, 0.8471], ["H", "1a", 0.3326, 0.1241, 0.4179], ["H", "1a", 0.3327, 0.1289, 0.9414], ["H", "1a", 0.3461, 0.7862, 0.7388], ["H", "1a", 0.3744, 0.824, 0.9838], ["H", "1a", 0.4246, 0.2839, 0.0712], ["H", "1a", 0.4902, -0.0015, 0.5954], ["H", "1a", 0.4775, 0.8024, 0.4286], ["H", "1a", 0.4902, 0.8552, 0.2238], ["H", "1a", 0.5089, 0.2564, 0.4243], ["H", "1a", 0.4896, 0.5065, 0.5938], ["H", "1a", 0.5252, 0.5498, 0.247], ["H", "1a", 0.5637, 0.3877, 0.0781], ["H", "1a", 0.5693, 0.6083, 0.7408], ["H", "1a", 0.6049, 0.3088, 0.9156], ["H", "1a", 0.6003, 0.6518, 0.9869], ["H", "1a", 0.6479, 0.0524, 0.8703], ["H", "1a", 0.6895, 0.3929, 0.4746], ["H", "1a", 0.6887, 0.6928, 0.3147], ["H", "1a", 0.7196, 0.9584, 0.3491], ["H", "1a", 0.8262, 0.8534, 0.1095], ["H", "1a", 0.8371, 0.1639, 0.3736], ["H", "1a", 0.8796, 0.4333, 0.5744], ["H", "1a", 0.8939, 0.2257, 0.6996], ["H", "1a", 0.9144, 0.3808, 0.7676], ["O", "1a", 0.5374, 0.1787, 0.6558], ["O", "1a", 0.6205, 0.949, 0.927], ["N", "1a", 0.2627, 0.1137, 0.7472], ["F", "1a", 0.7823, 0.7523, 0.608], ["F", "1a", 0.8867, 0.9, 0.6778], ["F", "1a", 0.8908, 0.6493, 0.8275]], "relaxed_in": "r²SCAN+rVV10", "starting_structure": "a measured one from the Crystallography Open Database"}, "ground_state": {"method": "r²SCAN+rVV10", "program": "dft", "energy_above_hull_meV_per_atom": 149, "magnetic_order": "none"}, "notes_on_the_results": {"notes": ["By Löwdin's projections, N's p orbital along the axis of Vzz holds 1.70 electrons, and the two across it 1.13 each on average. These counts move charge from anions to cations, so they compare only between sites with like neighbours, and to about 0.03 electron. In our tests such counts followed large changes of a gradient, but not always those of about 10%.", "Where the asymmetry is near 1, Vzz's sign and axis say little.", "The remaining notes are on the crystal's structure and ground state.", "Its volume ends 9% smaller than in the measured structure from which it began. The calculation leaves out thermal and zero-point expansion."]}, "run_times": {"this_property": ["r²SCAN+rVV10 single point with electric field gradients (66 atoms, 80 k-points): 38 s on 16 vCPUs (AMD EPYC).", "r²SCAN+rVV10 single point (66 atoms, 80 k-points): 60 s on 16 vCPUs (AMD EPYC).", "Together these used 26 vCPU-minutes."]}}